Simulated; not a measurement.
{"formula": "Cu6MnTaSe8", "space_group": "F-43m", "property": "refractive index and optical absorption", "method": {"name": "r²SCAN by independent particles, moved to HSE06's gap, without excitons, local fields, phonons or spin–orbit coupling", "program": "dft", "known_error": "We have no test on magnets, and in our tests on 54 other crystals with direct gaps over 1.2 eV, it missed the refractive index measured below the gap by 3% on average."}, "notes": ["HSE06 can hold up moments and open a false gap in a compound that is really a metal, as many with one d electron or a mixed valence are.", "The onsets share the error of HSE06's gap. In our tests on 44 magnetic insulators of 3d metals, HSE06 missed the measured gap, mostly an edge of absorption, by 0.7 eV on average, and was usually too wide.", "The remaining notes are on the crystal's structure and ground state.", "r²SCAN can choose the wrong magnetic order, or give one to a crystal that really has none."], "caution": "Some of these results are doubtful; see the notes after them.", "structure": {"cell": {"a": 11.28}, "sites": [["Cu", "24f", 0.2487, 0, 0], ["Mn", "4a", 0, 0, 0], ["Ta", "4b", 0.5, 0.5, 0.5], ["Se", "16e", 0.1201, 0.1201, 0.1201], ["Se", "16e", 0.625, 0.625, 0.625]], "relaxed_in": "r²SCAN", "starting_structure": "a calculated one, made by putting other elements into a structure from the Materials Project or the Crystallography Open Database and relaxing it with the learned potential PET-OMat"}, "values": {"refractive_index_at_long_wavelengths": 3.21, "electronic_permittivity": 10.3, "refractive_index_at_589_nm": 2.81, "abbe_number": null, "onset_of_direct_absorption_at_1_per_μm_eV": 0.78, "onset_above_band_gap_eV": 0.2, "onset_of_direct_absorption_at_10_per_μm_eV": 1.17, "direct_absorption_at_589_nm_per_μm": 8.3, "efficiency_of_an_ideal_solar_cell_0.5_μm_thick_by_direct_absorption_percent": 15.9}, "ground_state": {"method": "r²SCAN", "program": "dft", "energy_above_hull_meV_per_atom": 18, "magnetic_order": "antiferromagnetic"}, "notes_on_the_results": {"notes": ["Every transition is moved up by 0.36 eV, which makes the least direct gap 0.69 eV, as in HSE06. The band gap in HSE06 is 0.57 eV, and without phonons nothing is absorbed between the two.", "The transition across r²SCAN's least direct gap is forbidden or nearly so: its Kane energy 2|p|²/m is under 0.01 eV. The first transition at that point whose mean Kane energy is 1 eV or more lies 2.35 eV higher.", "The polarisations' onsets lie close together: their spread, from where one reaches 1 per μm to where all do, is 0.08 eV.", "Up to 8 eV, the mean ε₂, smoothed, has 5 peaks, of which the lowest in energy and the most prominent are 9.1 at 1.3 eV, 6.7 at 3.2 eV, 7.1 at 4.7 eV and 7.6 at 6.3 eV.", "Light of 589 nm lies above the direct gap, so the index there is the real part of a complex one, which we haven't tested and which can change fast with the wavelength. The mean index rises by 0.3671 from 656 to 486 nm, for an Abbe number of 4.9, which doesn't count, since the crystal absorbs at or near those wavelengths.", "Sunlight (AM1.5G) offers 63.5 mA/cm² above the band gap of 0.57 eV, of which a film 500 nm thick on a mirror, with no reflection at its front, absorbs 56.6 by direct transitions. With only the radiative loss of a perfect absorber with that gap, a film's efficiency would be 15.9%. That is as uncertain as the absorption near the edge.", "The shift exceeds the gap that it corrects, so the strength of the absorption near the edge is uncertain. Where that absorption is strong, the index is uncertain too, even at long wavelengths. In a magnet one shift for all transitions is crude, and those within an ion's own shell, which colour many such crystals, are missing. Its magnetic order, with its orbitals, has less symmetry than the given structure, and so adds to any difference between polarisations. Domains, or warmth, would average that part out.", "The order of its spins splits polarisations that the given structure makes alike, so the spread of the onsets is unsure, and the birefringence may owe something to that order.", "The remaining notes are on the crystal's structure and ground state.", "The ground state's band edges weren't searched for again with spin–orbit coupling, so its gap with that may be too wide.", "Calculated moments can open a gap as narrow as this crystal's in one that is really a metal, as r²SCAN's do in TaSe₂, though a real gap may also be wider."]}, "run_times": {"this_property": ["HSE06 single point with band energies, 2 runs (32 atoms, 8 k-points, spin-polarised): 2.9 min (bands at 4 k-points) and 3.8 min (bands at 6 k-points) on 32 vCPUs (AMD EPYC).", "PBEsol+U single point, 2 runs (32 atoms, 4 k-points, spin-polarised): 23 to 35 s each on 4 vCPUs (AMD EPYC).", "PBEsol+U search for the lowest filling of the orbitals (32 atoms, 4 k-points, spin-polarised, light settings): 49 s on 4 vCPUs (AMD EPYC).", "HSE06 single point with band energies (32 atoms, 8 k-points, bands at 6 k-points, spin-polarised): 15 min on 32 vCPUs (AMD EPYC).", "r²SCAN single point with independent-particle optics, 2 runs (32 atoms, 64 k-points, spin-polarised): 2.8 min (1 k-point for the optics, 59 empty bands) and 84 min (154 empty bands) on 16 vCPUs (AMD EPYC).", "Together these used 35 vCPU-hours."]}}